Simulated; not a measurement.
{"material": "amorphous SiO₂/largely crystalline HfO₂ with an oxide layer of 75% Lu and 25% W", "family": "dipole layers between amorphous silica and largely crystalline hafnia", "design": {"dopant": "W", "codopant": "Lu", "share": 75}, "added_cations_1e14_per_cm2": {"Lu": 5.44, "W": 1.81}, "method": "Learned potentials made this structure. NEP89 quenched the two films, and PET-MAD relaxed them, and then, with every mass set to 25 u, melted the middle of the stack at 5000 K, held it at 3200 K for 4.5 ps, cooled it to 1400 K in 9 ps and then to 100 K, and relaxed it. r²SCAN at 500 eV (PAW, Γ point, dipole correction) then relaxed it for up to 12 steps, towards 0.12 eV/Å. Atoms tagged 0 stayed where the potentials put them, and those tagged 2 moved as one body. The undoped stacks' and crystalline oxides' values were calculated beforehand in the DFT code, with the same PAW files. A threshold shift is the vacuum step of a blank, which is the same stack with a layer of HfO₂, less this stack's.", "check_against_measurements": "This method missed its check: for six elements, differences between mean shifts were 0.32 V off, where 0.25 was allowed and predicting no change gives 0.44. That supports a large change's direction, and not its size. The other quantities are unchecked. No measured shift was compared for Lu. No measured shift was compared for W.", "limits": "There is no silicon channel, gate metal or fixed charge, and the layer was put at the interface by hand. The potentials have no explicit long-range electrostatics. PET-MAD's energies favour large dipoles more than r²SCAN's do, so it probably exaggerates differences between layers. The slab's free faces can set its gap. The melt's height is fixed by an assumed volume for each oxide, which the added thickness mostly repeats.", "note": "This is one small glass. Its step scatters from glass to glass by 0.6 to 1.2 V, depending on the layer, so only the mean of many is a prediction. A state's shares are as the DFT code divides it among the atoms, and another division would give other shares.", "zero_of_the_shifts": "The blank only adds HfO₂ to HfO₂, which should shift nothing, yet its vacuum step lies 0.26 ± 0.05 V from that of the stack with no layer, for an unknown cause. So the zero of these shifts is unsure by about that much, and those from the blank were mostly more negative than the measured ones. This layer's mean shift is negative from the blank and positive from the stack with no layer, so the calculation doesn't show which way it moves a threshold.", "threshold_shift_of_all_cells_V": {"mean": -0.104, "standard_error": 0.07, "cells": 127, "mean_from_the_stack_with_no_layer": 0.164}, "r2SCAN": {"vacuum_step_hafnia_less_silica_eV": -2.276, "slab_gap_eV": 3.353, "highest_filled_state_shares": {"Si": 0.01, "O": 0.89, "Hf": 0.01, "W": 0.0, "Lu": 0.09}, "lowest_empty_state_shares": {"Si": 0.01, "O": 0.38, "Hf": 0.09, "W": 0.5, "Lu": 0.02}, "threshold_shift_V": 0.359, "largest_force_left_eV_per_angstrom": 0.103, "dopants": {"Lu": {"effective_coordination_number": 5.19, "oxygen_bond_angstrom": 2.199, "share_of_its_oxygens_on_Si": 0.23, "share_of_its_oxygens_on_Hf": 0.58}, "W": {"effective_coordination_number": 5.05, "oxygen_bond_angstrom": 1.869, "share_of_its_oxygens_on_Si": 0.1, "share_of_its_oxygens_on_Hf": 0.4}}, "Si_O_Si_bridges": 44, "oxygens_on_one_Si": 8, "O_O_bonds": 0}, "structure_from_the_learned_potentials": {"cell_angstrom": [10.5, 10.5, 29.0], "elements": "Si Si O O Si O Si O O O O O Si O O O Si O O O O Si O O Si O O O O O Si O O O O O O Si O O Si O O O Si O O O O O O Si O Si O O O Si O Si Si O Si Si Si Si Si O Si O Si O O O O Hf O Hf O O Hf O O Hf Hf Hf O Hf Hf O Hf O O O O O O O O Hf Hf O O O Hf Hf O Hf O O O O O Hf O O Hf Hf O O O Hf O O O O O Hf O O O Hf Hf O O O O Hf Hf Hf O O O O W O O O O W O O O O Lu O O Lu Lu Lu O Lu O O O O Lu", "tags": "11101100101010010100111100111001100011101110011100100000011110100000011022212222111112112111122221212221221222112112221111211121112221221121212111111111111111111111111", "positions_angstrom": [[6.794, 8.973, 14.362], [0.647, 5.08, 11.084], [9.681, 7.865, 9.675], [8.092, 8.083, 7.564], [0.233, 3.038, 8.876], [1.159, 6.605, 10.796], [3.524, 4.917, 7.589], [3.116, 3.634, 6.645], [1.706, 9.054, 9.881], [4.098, 6.416, 5.097], [4.016, 2.847, 11.166], [0.769, 2.7, 5.668], [0.553, 8.101, 10.565], [2.774, 8.664, 6.067], [2.64, 6.227, 7.23], [7.781, 1.414, 9.347], [5.498, 5.743, 5.73], [0.27, 4.538, 9.553], [1.29, 6.825, 5.142], [4.812, 10.078, 5.661], [4.103, 7.995, 9.714], [3.318, 4.228, 10.719], [3.854, 5.649, 11.271], [3.782, 0.119, 10.575], [6.309, 0.128, 5.856], [5.06, 5.32, 7.236], [5.154, 7.651, 12.015], [2.812, 8.592, 13.279], [3.324, 4.435, 9.109], [6.863, 2.955, 7.299], [2.055, 2.389, 6.624], [5.259, 1.87, 9.223], [5.908, 5.962, 9.88], [10.346, 6.828, 7.483], [1.585, 2.335, 8.183], [8.13, 5.674, 8.577], [0.018, 8.602, 12.043], [7.122, 1.04, 12.782], [7.707, 3.774, 10.361], [6.619, 6.899, 5.674], [8.484, 2.326, 10.463], [10.071, 2.223, 10.111], [9.87, 10.206, 15.261], [3.594, 10.123, 8.097], [2.75, 7.057, 5.836], [3.995, 6.375, 14.084], [8.014, 6.242, 11.218], [7.31, 9.957, 13.181], [6.418, 1.572, 5.096], [9.166, 7.465, 5.242], [5.806, 1.146, 11.845], [3.431, 10.082, 6.49], [10.021, 4.987, 5.731], [7.791, 7.989, 5.956], [2.642, 0.963, 6.126], [6.151, 4.342, 5.122], [6.517, 0.387, 7.441], [4.189, 7.811, 13.31], [8.352, 1.632, 11.913], [3.282, 9.424, 9.563], [4.708, 1.462, 10.697], [9.66, 3.036, 7.652], [7.435, 5.37, 10.044], [9.029, 7.041, 8.403], [10.364, 6.546, 5.872], [6.956, 3.012, 5.666], [6.589, 1.735, 8.326], [8.534, 3.008, 5.269], [9.867, 3.431, 6.077], [1.878, 4.084, 11.428], [4.781, 6.828, 10.654], [7.341, 9.453, 5.403], [5.964, 7.456, 23.898], [8.357, 9.205, 21.89], [3.157, 0.455, 23.845], [2.697, 6.048, 19.72], [5.635, 2.206, 22.086], [9.774, 0.452, 22.376], [5.964, 0.456, 23.898], [3.107, 9.207, 21.888], [1.402, 4.217, 17.601], [2.322, 2.573, 16.501], [0.865, 5.741, 18.992], [1.298, 2.23, 20.097], [8.016, 2.704, 15.679], [7.108, 9.205, 23.475], [9.06, 7.621, 16.901], [8.809, 2.142, 19.273], [4.522, 7.456, 22.371], [3.2, 5.559, 17.834], [3.435, 9.336, 19.603], [1.923, 10.483, 15.392], [9.821, 7.551, 20.202], [5.635, 5.705, 22.086], [3.106, 2.207, 21.888], [0.715, 0.452, 23.901], [3.106, 5.709, 21.889], [0.452, 2.321, 18.227], [8.405, 3.957, 23.85], [9.556, 6.425, 18.423], [1.86, 5.703, 23.476], [5.964, 3.957, 23.899], [0.385, 9.204, 22.088], [6.708, 7.471, 20.199], [7.109, 5.705, 23.476], [1.86, 2.203, 23.476], [10.383, 6.998, 14.423], [7.109, 2.205, 23.476], [0.714, 3.954, 23.904], [3.155, 3.956, 23.844], [1.855, 5.116, 15.734], [4.13, 7.44, 20.267], [8.356, 2.207, 21.891], [6.716, 5.436, 20.104], [4.883, 0.177, 20.324], [3.156, 7.456, 23.847], [9.772, 7.453, 22.376], [4.523, 3.957, 22.372], [1.922, 0.253, 19.841], [2.308, 3.823, 19.59], [7.397, 3.541, 19.613], [0.627, 1.178, 16.311], [0.384, 5.704, 22.089], [7.252, 0.901, 19.697], [4.171, 9.463, 17.852], [7.655, 5.798, 18.342], [0.384, 2.204, 22.091], [7.052, 9.399, 20.187], [4.993, 4.315, 20.25], [2.72, 7.692, 15.946], [0.716, 7.453, 23.901], [1.861, 9.202, 23.475], [9.772, 3.953, 22.377], [10.037, 3.49, 20.286], [8.405, 7.456, 23.85], [8.406, 0.454, 23.848], [9.937, 0.674, 20.305], [0.221, 9.372, 19.551], [4.524, 0.457, 22.373], [8.787, 9.696, 16.853], [5.635, 9.206, 22.085], [1.819, 8.072, 19.4], [8.356, 5.708, 21.891], [10.073, 4.912, 17.064], [4.369, 2.582, 16.443], [8.64, 1.402, 17.257], [4.497, 1.183, 15.384], [0.233, 10.05, 17.698], [10.092, 2.648, 15.301], [3.551, 6.096, 15.909], [7.016, 9.486, 15.882], [10.207, 5.093, 12.415], [7.135, 1.854, 14.17], [5.238, 6.548, 16.452], [5.603, 2.244, 19.686], [8.523, 9.312, 18.887], [4.178, 2.099, 18.175], [0.886, 8.858, 14.187], [9.076, 7.082, 12.716], [10.407, 4.892, 14.754], [7.491, 7.522, 14.208], [7.35, 6.364, 16.127], [6.232, 2.856, 16.744], [5.15, 8.779, 14.295], [8.156, 4.655, 15.183], [4.249, 4.197, 15.618], [3.79, 9.671, 15.862]]}, "structure_after_r2SCAN": {"cell_angstrom": [10.5, 10.5, 29.0], "elements": "Si Si O O Si O Si O O O O O Si O O O Si O O O O Si O O Si O O O O O Si O O O O O O Si O O Si O O O Si O O O O O O Si O Si O O O Si O Si Si O Si Si Si Si Si O Si O Si O O O O Hf O Hf O O Hf O O Hf Hf Hf O Hf Hf O Hf O O O O O O O O Hf Hf O O O Hf Hf O Hf O O O O O Hf O O Hf Hf O O O Hf O O O O O Hf O O O Hf Hf O O O O Hf Hf Hf O O O O W O O O O W O O O O Lu O O Lu Lu Lu O Lu O O O O Lu", "tags": "11101100101010010100111100111001100011101110011100100000011110100000011022212222111112112111122221212221221222112112221111211121112221221121212111111111111111111111111", "positions_angstrom": [[6.96, 9.033, 14.223], [0.719, 5.128, 10.974], [9.676, 7.821, 9.712], [8.092, 8.083, 7.564], [0.252, 3.059, 8.848], [1.248, 6.654, 10.705], [3.524, 4.917, 7.589], [3.116, 3.634, 6.645], [1.718, 9.106, 9.766], [4.098, 6.416, 5.097], [4.024, 2.842, 11.18], [0.769, 2.7, 5.668], [0.621, 8.139, 10.471], [2.774, 8.664, 6.067], [2.64, 6.227, 7.23], [7.804, 1.409, 9.328], [5.498, 5.743, 5.73], [0.343, 4.578, 9.462], [1.29, 6.825, 5.142], [4.812, 10.078, 5.661], [4.074, 7.977, 9.635], [3.371, 4.24, 10.716], [3.927, 5.661, 11.254], [3.825, 0.099, 10.581], [6.309, 0.128, 5.856], [5.06, 5.32, 7.236], [5.28, 7.72, 11.831], [2.974, 8.649, 13.147], [3.345, 4.432, 9.107], [6.863, 2.955, 7.299], [2.055, 2.389, 6.624], [5.27, 1.874, 9.233], [5.88, 5.946, 9.737], [10.346, 6.828, 7.483], [1.585, 2.335, 8.183], [8.13, 5.674, 8.577], [0.13, 8.703, 11.924], [7.188, 1.124, 12.74], [7.668, 3.769, 10.297], [6.619, 6.899, 5.674], [8.501, 2.363, 10.411], [10.094, 2.282, 10.1], [10.038, 10.321, 15.027], [3.594, 10.123, 8.097], [2.75, 7.057, 5.836], [4.201, 6.435, 13.89], [7.878, 6.215, 11.224], [7.462, 10.048, 13.079], [6.418, 1.572, 5.096], [9.166, 7.465, 5.242], [5.841, 1.182, 11.85], [3.431, 10.082, 6.49], [10.021, 4.987, 5.731], [7.791, 7.989, 5.956], [2.642, 0.963, 6.126], [6.151, 4.342, 5.122], [6.517, 0.387, 7.441], [4.36, 7.882, 13.143], [8.403, 1.728, 11.882], [3.312, 9.433, 9.54], [4.726, 1.462, 10.707], [9.66, 3.036, 7.652], [7.386, 5.359, 10.005], [9.029, 7.041, 8.403], [10.364, 6.546, 5.872], [6.956, 3.012, 5.666], [6.589, 1.735, 8.326], [8.534, 3.008, 5.269], [9.867, 3.431, 6.077], [1.918, 4.138, 11.403], [4.809, 6.831, 10.549], [7.341, 9.453, 5.403], [6.312, 7.614, 23.605], [8.705, 9.363, 21.598], [3.505, 0.613, 23.553], [3.016, 6.192, 19.45], [5.983, 2.364, 21.794], [10.122, 0.61, 22.083], [6.312, 0.614, 23.605], [3.455, 9.364, 21.596], [1.643, 4.355, 17.38], [2.531, 2.676, 16.138], [1.206, 5.966, 18.625], [1.665, 2.356, 19.822], [8.159, 2.806, 15.575], [7.456, 9.363, 23.183], [9.377, 7.757, 16.69], [9.134, 2.306, 19.064], [4.87, 7.614, 22.078], [3.525, 5.585, 17.595], [3.767, 9.487, 19.32], [2.086, 10.59, 15.12], [10.156, 7.692, 19.929], [5.983, 5.863, 21.793], [3.454, 2.365, 21.596], [1.063, 0.61, 23.609], [3.454, 5.867, 21.596], [0.792, 2.447, 17.968], [8.753, 4.114, 23.557], [9.84, 6.552, 18.182], [2.208, 5.861, 23.183], [6.312, 4.115, 23.607], [0.733, 9.362, 21.795], [7.08, 7.631, 19.982], [7.457, 5.863, 23.184], [2.208, 2.361, 23.183], [10.494, 7.06, 14.205], [7.457, 2.362, 23.184], [1.062, 4.112, 23.611], [3.503, 4.113, 23.552], [2.086, 5.202, 15.504], [4.488, 7.576, 19.968], [8.704, 2.364, 21.599], [6.996, 5.594, 19.822], [5.226, 0.328, 20.017], [3.504, 7.614, 23.554], [10.12, 7.611, 22.084], [4.871, 4.114, 22.079], [2.25, 0.373, 19.581], [2.548, 4.043, 19.407], [7.762, 3.747, 19.359], [0.813, 1.3, 16.039], [0.732, 5.861, 21.797], [7.586, 1.08, 19.478], [4.458, 9.63, 17.56], [7.9, 5.985, 18.068], [0.732, 2.362, 21.798], [7.337, 9.57, 19.932], [5.294, 4.449, 19.947], [2.968, 7.742, 15.825], [1.064, 7.611, 23.608], [2.209, 9.36, 23.182], [10.12, 4.111, 22.084], [10.389, 3.659, 20.012], [8.753, 7.614, 23.558], [8.754, 0.612, 23.556], [10.3, 0.839, 20.031], [0.557, 9.515, 19.277], [4.872, 0.615, 22.08], [9.032, 9.802, 16.649], [5.982, 9.364, 21.793], [2.158, 8.225, 19.156], [8.704, 5.865, 21.598], [10.293, 4.981, 16.869], [4.478, 2.639, 16.264], [8.933, 1.514, 17.061], [4.716, 1.239, 15.223], [0.518, 10.177, 17.428], [10.206, 2.747, 15.067], [3.809, 6.159, 15.711], [7.234, 9.48, 15.751], [10.22, 5.158, 12.247], [7.207, 1.93, 14.137], [5.492, 6.656, 16.221], [5.924, 2.426, 19.178], [8.836, 9.477, 18.671], [4.152, 2.249, 18.023], [1.002, 8.935, 13.974], [9.153, 7.144, 12.496], [10.58, 4.961, 14.554], [7.639, 7.591, 14.004], [7.594, 6.505, 15.933], [6.38, 2.804, 16.85], [5.324, 8.855, 14.117], [8.306, 4.734, 15.056], [4.567, 4.247, 15.432], [3.923, 9.746, 15.596]]}, "run_times": ["melt and quench of 2 cells with the learned potential PET-MAD, 64 runs (167 atoms): 3,317 to 6,830 s each on 4 vCPUs (AMD EPYC).", "r²SCAN relaxation, 128 runs (167 atoms): 148 to 882 s each on 16 vCPUs (AMD EPYC, Intel Xeon).", "HSE06 single point, 4 runs (167 atoms): 535 to 853 s each on 16 vCPUs (AMD EPYC, Intel Xeon)."]}